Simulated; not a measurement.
{"formula": "BaZnOTe", "space_group": "P6_3mc", "property": "Seebeck coefficient against doping and temperature", "of": {"carriers": "electrons"}, "method": {"name": "Boltzmann equation at a constant relaxation time, on HSE06's bands with spin–orbit coupling, as our own script fitted them to its levels and r²SCAN's", "program": "The DFT code and BoltzTraP2 26.3.1", "known_error": "In our only tests with gaps over 1 eV in r²SCAN, on three oxides and TiCoSb, whose gaps reach 2.2 eV, it fell short of all 14 measured coefficients, typically by a third. Our checks add no k-points between the lines that a note describes, so a value can occasionally be off by several times what they show, above all where many bands cross near an edge, as in a supercell."}, "notes": ["Each mass is that of one parabolic band with as many electrons and the same conductivity or Seebeck coefficient.", "The values without an axis are for grains of all orientations side by side.", "While one sign of carrier conducts, the coefficient depends on how the relaxation time changes with energy, and not on its length. The second set of values has scattering in proportion to the density of states, which in doped crystals missed measurements by more, nearly always falling short, and sometimes had the wrong sign.", "Doping only moves the Fermi level in the static crystal's bands, which is crude at 10²¹ per cm³. Phonon drag and polarons are left out, and whether the crystal can be so doped or so heated isn't calculated.", "The remaining notes are on the crystal's structure and ground state.", "The gap in r²SCAN+rVV10 is typically 20 to 30% too narrow, by our tests.", "With spin–orbit coupling a gap in r²SCAN+rVV10 is usually too narrow, so it needn't be nearer the real one than the gap without."], "values": {"net_doping_per_cm3": [1e+18, 1e+19, 1e+20, 1e+21], "seebeck_coefficient_microvolt_per_K": {"300 K": [-334, -168, -70, -38], "600 K": [-473, -286, -141, -72], "900 K": [-566, -372, -206, -100]}, "seebeck_coefficient_with_scattering_by_density_of_states_microvolt_per_K": {"300 K": [-262, -86, -39, -15], "600 K": [-364, -178, -58, -18], "900 K": [-439, -247, -91, -22]}, "seebeck_coefficient_by_axis_microvolt_per_K": {"a": {"300 K": [-338, -173, -72, -38], "600 K": [-479, -291, -144, -72], "900 K": [-570, -376, -209, -101]}, "c": {"300 K": [-307, -133, -24, null], "600 K": [-410, -221, -92, null], "900 K": [-497, -306, -160, null]}}, "conductivity_over_relaxation_time_1e18_per_ohm_m_s": {"300 K": [0.12, 1.2, 11, 79], "600 K": [0.12, 1.1, 10, 77], "900 K": [0.1, 1.0, 9.6, 74]}, "conductivity_over_relaxation_time_by_axis_1e18_per_ohm_m_s": {"a": {"300 K": [0.16, 1.6, 16, 110], "600 K": [0.16, 1.6, 15, 110], "900 K": [0.15, 1.4, 14, 110]}, "c": {"300 K": [0.048, 0.42, 1.6, null], "600 K": [0.031, 0.28, 1.5, null], "900 K": [0.02, 0.19, 1.3, null]}}, "fermi_level_above_the_conduction_band_bottom_eV": {"300 K": [-0.03, 0.05, 0.2, 0.48], "600 K": [-0.13, 0.0, 0.17, 0.46], "900 K": [-0.27, -0.08, 0.13, 0.44]}, "conductivity_mass_in_electron_masses": {"300 K": [0.23, 0.23, 0.26, 0.36], "600 K": [0.24, 0.25, 0.27, 0.37], "900 K": [0.27, 0.27, 0.29, 0.38]}, "seebeck_mass_in_electron_masses": {"300 K": [0.29, 0.34, 0.52, 1.3], "600 K": [0.43, 0.45, 0.6, 1.2], "900 K": [0.58, 0.6, 0.73, 1.2]}, "highest_power_factor_over_relaxation_time_1e10_W_per_m_K2_s": {"300 K": 12, "600 K": 40, "900 K": 74}, "doping_at_that_power_factor_per_cm3": {"300 K": 6e+20, "600 K": 8e+20, "900 K": 9e+20}, "seebeck_coefficient_at_that_power_factor_microvolt_per_K": {"300 K": -47, "600 K": -78, "900 K": -105}, "with_a_coefficient_of_at_least_100_microvolt_per_K": {"highest_power_factor_over_relaxation_time_1e10_W_per_m_K2_s": {"300 K": 5.5, "600 K": 34}, "doping_at_that_power_factor_per_cm3": {"300 K": 5e+19, "600 K": 4e+20}, "seebeck_coefficient_at_that_power_factor_microvolt_per_K": {"300 K": -102, "600 K": -100}}, "gap_of_these_bands_eV": 2.78}, "structure": {"cell": {"a": 4.302, "c": 12.691}, "sites": [["Ba", "2b", "1/3", "2/3", 0], ["Zn", "2a", 0, 0, 0.2037], ["O", "2a", 0, 0, 0.0549], ["Te", "2b", "1/3", "2/3", 0.285]], "relaxed_in": "r²SCAN+rVV10", "starting_structure": "a calculated one, made by putting other elements into a structure from the Materials Project or the Crystallography Open Database and relaxing it with the learned potential PET-OMat"}, "ground_state": {"method": "r²SCAN+rVV10", "program": "dft", "energy_above_hull_meV_per_atom": 34, "magnetic_order": "none"}, "notes_on_the_results": {"notes": ["The bands are r²SCAN's, corrected by a fit to HSE06's own levels at 38 k-points. Near the edges the fit misses a point that is left out of it by about 1 meV, on average.", "The bands have a gap of 2.78 eV, against a gap of 2.35 eV in r²SCAN with spin–orbit coupling.", "The sums count the calculated bands' states within 1.2 eV of the band edges, with BoltzTraP2's limit on the Fermi function's argument (fd._FD_XMAX) set to 60. For the second set, our script finds the mean squared velocity at each energy in bins of 0.005 meV, on up to eight randomly shifted k-meshes.", "BoltzTraP2 interpolated the bands from 131 k-points that symmetry leaves distinct, and misses further points near the edges by about 1 meV. The crystal's lattice planes lie up to 12.7 Å apart, so each k-point near a band edge was put on a line of 12 across the zone, at right angles to those planes. As a check, the sums were repeated with lines of half as many, and with a Fourier series that is smoother from one line to the next, each time with other random shifts. That changes the given tables of Seebeck coefficients and conductivities by 4% or less, with a coefficient's size taken as at least 86 μV/K and at most 500. Any that it changes by over 5%, or doesn't give, is null, as is an axis's coefficient wherever its conductivity is. So is any mass or power factor that rests on one, or itself changes by over 10%, or whose best doping isn't settled.", "The highest power factor is sought among the dopings of 10¹⁷ to 10²¹ per cm³ that give the coefficient the carriers' own sign, and leave the Fermi level within 0.5 eV of the gap. At 300 and 600 K its coefficient is under 100 μV/K in size, so the carriers' own conduction of heat would leave a poor thermoelectric."]}, "run_times": {"this_property": ["r²SCAN single point, 2 runs (8 atoms): 8 s (54 k-points) and 10 s (243 k-points) on 4 vCPUs (AMD EPYC).", "r²SCAN single point with band energies, 2 runs (8 atoms, 54 k-points): 7 s (bands at 3 k-points) and 13 s (bands at 48 k-points) on 4 vCPUs (AMD EPYC).", "r²SCAN+SOC single point with band energies, 2 runs (8 atoms, 54 k-points): 14 s (bands at 24 k-points) and 19 s (bands at 59 k-points) on 16 vCPUs (Intel Xeon).", "r²SCAN+SOC single point with band energies, 3 runs (8 atoms, 54 k-points): from 27 s (bands at 6 k-points) to 37 s (bands at 8 k-points) on 4 vCPUs (Intel Xeon), summing to 94 s.", "Gaussian-process model of a hybrid's correction to the bands, 3 runs: 1 to 2 s each on 4 vCPUs (AMD EPYC), summing to 4 s.", "HSE06+SOC single point with band energies, 2 runs (8 atoms, 32 k-points, light settings): 4.4 min (bands at 18 k-points) and 5.2 min (bands at 12 k-points) on 16 vCPUs (Intel Xeon).", "r²SCAN+SOC single point with band energies (8 atoms, 54 k-points, bands at 66 k-points): 53 s on 16 vCPUs (Intel Xeon).", "BoltzTraP2, band interpolation and Boltzmann transport, 3 runs (8 atoms, 14 bands): from 24 s to 46 s (both of those: 131 irreducible k-points) on 4 vCPUs (AMD EPYC), summing to 1.7 min.", "Together these used 3.2 vCPU-hours."]}}